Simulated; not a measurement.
{"material": "Y₂Au on H-terminated diamond(001)", "family": "contacts to diamond", "design": {"semiconductor": "diamond", "face": "(001)", "contact": "Y2Au", "termination": "H"}, "name": "Y₂Au on H-terminated diamond(001)", "semiconductor": "diamond", "semiconductor_face": "(001)", "contact": "Y2Au", "contact_structure": "relaxed from COD 2018284", "contact_space_group": "Pnma", "spin": "none, so any magnetic order is left out", "terminating_element": "H", "segregated_element": null, "method": "Periodic cells of alternating semiconductor and contact, each with two interfaces and its own orientation of the contact, which takes the strain. The learned potential PET-MAD chose each cell's endings and arrangement. Our DFT code then relaxed all but the semiconductor's middle in r²SCAN (PAW, 480 eV). A barrier joins r²SCAN's Fermi level to the bulk's HSE06 band edges through the electrostatic potential in that middle, with spin–orbit coupling in the valence edge. It and the interface energy are means of the cell's two interfaces. The interface energy is against the bulk semiconductor and the strained contact, whose strain energy is the learned potential's, at the chemical potentials given, which are in the middle of any range that is left free, and against the pure element for any added atoms. That with no reservoir has each cell at the potentials that favour it least, of those that the two crystals allow. A relaxation has settled once its forces are under 0.12 eV/Å and the next step promises under 0.03 eV, or once they are under 0.35 eV/Å and two steps have gained under 0.03 eV.", "check_against_measurements": {"summary": "This method failed its comparison with measurements on such contacts. Against published hole barriers of 38 contacts on bare or terminated diamond, it was 0.62 eV off (root mean square), and 0.31 eV too high on average. The difference between two contacts or terminations was 0.66 eV off, which ties with the 0.67 eV of predicting none. Compounds and interface energies are unchecked. That comparison came before terminated faces were made to keep their order, and a rerun of most of those cases was no better. The calculated gap is 5.30 eV, against a measured 5.47 (as quoted by Baumann and Nemanich, Journal of Applied Physics 83, 2072, 1998). So these values are this method's, and aren't known to be a real contact's.", "properties": {}}, "notes": ["with one cell, the barrier is that of the arrangement found, and another search could give a different one", "every interface is clean and at 0 K; the search lets the outer 3 to 4 Å of each crystal mix, which for a reactive metal can take up most or all of the contact, as that may be only 11 Å thick", "the search is short and can miss the lowest arrangement, and the barriers have no image lowering or band bending", "the k-mesh is shifted to leave out the zone's centre, so states at a band's very edge aren't sampled; a negative barrier means that the Fermi level lies in the band, and its size is rough", "VASP supplied the band edges' small steps from the k-mesh to the true extrema, and the spin–orbit shift", "each face has one terminating atom for each of its outer atoms, and the search favoured arrangements that keep that layer on it under the contact"], "electron_barrier_eV": 3.15, "hole_barrier_eV": 2.15, "hse06_band_gap_eV": 5.3, "interface_energy_J_per_m2": 1.22, "interface_energy_with_no_reservoir_J_per_m2": 1.22, "values_are": "means over the cells", "cells_without_a_result": 0, "barrier_standard_error_eV": 0.14, "barrier_standard_error_is": "from the 0.14 eV by which such a contact's cells usually scatter", "chemical_potentials_against_the_elements_eV": {"C": 0.0, "Y": -0.55, "Au": -1.1}, "cells": [{"contact_face": "(001)", "contact_strains_percent": [5.7, 1.2], "area_angstrom2": 38.0, "formula": "C120H12Au8Y16", "electron_barrier_eV": 3.15, "hole_barrier_eV": 2.15, "interface_energy_J_per_m2": 1.22, "k_mesh": [6, 4, 1], "largest_force_eV_per_angstrom": 0.248, "relaxation_settled": true, "thickest_mixed_layer_angstrom": 0.0, "contact_atoms": 24, "contact_atoms_over_3.6_angstrom_from_the_semiconductors": 22, "structure_from_the_learned_potential": {"lattice_angstrom": [[5.035, 0.0, 0.0], [0.0, 7.553, 0.0], [1.268, -1.273, 38.666]], "species": ["Y", "Y", "Au", "Au", "Y", "Y", "H", "H", "H", "H", "H", "H", "C", "C", "C", "C", "C", "C", "C", "C", "C", "C", "C", "C", "C", "C", "C", "C", "C", "C", "C", "C", "C", "C", "C", "C", "C", "C", "C", "C", "C", "C", "C", "C", "C", "C", "C", "C", "C", "C", "C", "C", "C", "C", "C", "C", "C", "C", "C", "C", "C", "C", "C", "C", "C", "C", "C", "C", "C", "C", "C", "C", "C", "C", "C", "C", "C", "C", "C", "C", "C", "C", "C", "C", "C", "C", "C", "C", "C", "C", "C", "C", "C", "C", "C", "C", "C", "C", "C", "C", "C", "C", "C", "C", "C", "C", "C", "C", "C", "C", "C", "C", "C", "C", "C", "C", "C", "C", "C", "C", "C", "C", "C", "C", "C", "C", "C", "C", "C", "C", "C", "C", "H", "H", "H", "H", "H", "H", "Y", "Y", "Au", "Au", "Y", "Y", "Y", "Au", "Y", "Y", "Au", "Y", "Y", "Au", "Y", "Y", "Au", "Y"], "cartesian_positions_angstrom": [[2.524, 3.874, -14.79], [0.007, 1.174, -14.124], [0.005, 5.821, -14.016], [2.522, 2.079, -12.685], [2.526, 6.658, -12.651], [0.005, 3.785, -11.937], [1.237, 6.283, -9.833], [3.794, 1.257, -9.831], [3.805, 6.285, -9.835], [1.242, 1.254, -9.834], [3.71, 3.771, -9.804], [1.332, 3.77, -9.804], [0.812, 6.292, -8.814], [4.231, 1.256, -8.825], [0.808, 1.253, -8.828], [4.237, 6.294, -8.818], [4.224, 3.773, -8.821], [0.815, 3.772, -8.822], [3.869, 2.512, -8.016], [1.172, 5.034, -8.016], [1.164, 2.508, -8.017], [3.869, 5.039, -8.017], [3.872, -0.002, -8.019], [1.17, -0.0, -8.018], [2.517, 2.517, -7.201], [2.521, 5.033, -7.203], [2.521, 0.003, -7.205], [5.037, 5.035, -7.03], [5.034, 2.518, -7.029], [5.039, -0.001, -7.028], [2.517, 1.258, -6.278], [2.522, 6.295, -6.28], [2.518, 3.776, -6.275], [5.035, 1.26, -6.176], [5.041, 6.293, -6.177], [5.037, 3.775, -6.177], [3.761, 1.259, -5.336], [1.274, 3.773, -5.334], [1.273, 1.259, -5.338], [3.769, 6.292, -5.339], [1.275, 6.294, -5.337], [3.766, 3.773, -5.338], [3.764, 5.032, -4.448], [3.763, -0.003, -4.448], [1.273, 2.514, -4.446], [1.272, 5.035, -4.449], [3.763, 2.516, -4.448], [1.272, 0.0, -4.449], [2.518, 0.0, -3.561], [2.518, 2.518, -3.561], [2.518, 5.036, -3.561], [0.0, 0.0, -3.561], [0.0, 2.518, -3.561], [0.0, 5.036, -3.561], [2.518, 1.259, -2.67], [2.518, 3.777, -2.67], [2.518, 6.294, -2.67], [0.0, 1.259, -2.67], [0.0, 3.777, -2.67], [5.036, 6.294, -2.67], [3.777, 6.294, -1.78], [3.777, 1.259, -1.78], [3.777, 3.777, -1.78], [1.259, 6.294, -1.78], [1.259, 1.259, -1.78], [1.259, 3.777, -1.78], [3.777, 7.553, -0.89], [3.777, 2.518, -0.89], [3.777, 5.036, -0.89], [1.259, 7.553, -0.89], [1.259, 2.518, -0.89], [1.259, 5.036, -0.89], [0.0, 5.036, 0.0], [0.0, 0.0, 0.0], [0.0, 2.518, 0.0], [2.518, 5.036, 0.0], [2.518, 0.0, 0.0], [2.518, 2.518, 0.0], [0.0, 6.294, 0.89], [0.0, 1.259, 0.89], [0.0, 3.777, 0.89], [2.518, 6.294, 0.89], [2.518, 1.259, 0.89], [2.518, 3.777, 0.89], [1.259, 3.777, 1.78], [1.259, 6.294, 1.78], [1.259, 1.259, 1.78], [3.777, 3.777, 1.78], [3.777, 6.294, 1.78], [3.777, 1.259, 1.78], [1.259, 5.036, 2.67], [1.259, 7.553, 2.67], [1.259, 2.518, 2.67], [3.777, 5.036, 2.67], [3.777, 7.553, 2.67], [3.777, 2.518, 2.67], [2.518, 2.518, 3.561], [2.518, 5.036, 3.561], [2.518, 0.0, 3.561], [5.036, 2.518, 3.561], [5.036, 5.036, 3.561], [5.036, 0.0, 3.561], [2.527, 3.776, 4.452], [5.023, 3.778, 4.451], [5.022, 6.294, 4.451], [5.026, 1.258, 4.448], [2.529, 6.294, 4.448], [2.528, 1.258, 4.453], [1.257, 3.778, 5.293], [1.257, 1.261, 5.292], [1.259, 6.297, 5.287], [3.775, 3.778, 5.395], [3.773, 6.29, 5.393], [3.78, 1.26, 5.392], [1.264, 2.52, 6.144], [1.255, 5.04, 6.139], [1.258, 7.553, 6.143], [3.772, 7.552, 6.316], [3.768, 2.518, 6.321], [3.781, 5.038, 6.322], [2.421, 2.529, 7.142], [0.089, 2.521, 7.124], [0.089, 7.566, 7.13], [2.421, 0.001, 7.133], [0.095, 5.03, 7.134], [2.423, 5.04, 7.121], [0.459, 1.27, 7.928], [2.073, 1.262, 7.936], [0.45, 3.772, 7.944], [0.433, 6.3, 7.935], [2.063, 3.789, 7.938], [2.063, 6.292, 7.936], [2.581, 6.3, 8.917], [4.955, 6.298, 8.92], [0.025, 1.264, 8.944], [2.503, 1.26, 8.953], [0.01, 3.773, 8.95], [2.505, 3.787, 8.941], [1.255, 6.289, 11.061], [3.782, 1.613, 11.762], [3.776, 4.582, 11.815], [1.26, 0.773, 13.132], [1.263, 3.679, 13.246], [3.782, 6.388, 13.913], [3.784, 2.547, 15.309], [1.263, 4.673, 15.95], [1.265, 0.062, 16.04], [3.782, 5.404, 17.438], [3.783, 0.76, 17.578], [1.265, 2.89, 18.226], [1.265, 6.664, 19.56], [3.787, 4.528, 20.205], [3.785, 1.62, 20.349], [1.27, 3.831, 21.744], [1.265, 0.889, 21.839], [3.792, 6.315, 22.47]]}, "structure_relaxed_in_r2scan": {"lattice_angstrom": [[5.035, 0.0, 0.0], [0.0, 7.553, 0.0], [1.269, -1.322, 38.863]], "species": ["Y", "Y", "Au", "Au", "Y", "Y", "H", "H", "H", "H", "H", "H", "C", "C", "C", "C", "C", "C", "C", "C", "C", "C", "C", "C", "C", "C", "C", "C", "C", "C", "C", "C", "C", "C", "C", "C", "C", "C", "C", "C", "C", "C", "C", "C", "C", "C", "C", "C", "C", "C", "C", "C", "C", "C", "C", "C", "C", "C", "C", "C", "C", "C", "C", "C", "C", "C", "C", "C", "C", "C", "C", "C", "C", "C", "C", "C", "C", "C", "C", "C", "C", "C", "C", "C", "C", "C", "C", "C", "C", "C", "C", "C", "C", "C", "C", "C", "C", "C", "C", "C", "C", "C", "C", "C", "C", "C", "C", "C", "C", "C", "C", "C", "C", "C", "C", "C", "C", "C", "C", "C", "C", "C", "C", "C", "C", "C", "C", "C", "C", "C", "C", "C", "H", "H", "H", "H", "H", "H", "Y", "Y", "Au", "Au", "Y", "Y", "Y", "Au", "Y", "Y", "Au", "Y", "Y", "Au", "Y", "Y", "Au", "Y"], "cartesian_positions_angstrom": [[2.52, 3.88, -14.926], [0.002, 1.208, -14.267], [0.002, 5.835, -14.164], [2.519, 2.144, -12.768], [2.52, 6.731, -12.809], [0.002, 3.808, -12.133], [1.224, 6.296, -9.844], [3.803, 1.263, -9.855], [3.81, 6.297, -9.849], [1.229, 1.264, -9.848], [3.742, 3.768, -9.823], [1.292, 3.768, -9.821], [0.808, 6.297, -8.829], [4.224, 1.257, -8.843], [0.808, 1.258, -8.837], [4.224, 6.298, -8.833], [4.223, 3.774, -8.83], [0.812, 3.774, -8.828], [3.866, 2.511, -8.024], [1.17, 5.037, -8.024], [1.172, 2.513, -8.022], [3.867, 5.037, -8.026], [3.864, 0.004, -8.024], [1.171, 0.004, -8.022], [2.519, 2.523, -7.215], [2.519, 5.033, -7.217], [2.518, -0.004, -7.215], [5.036, 5.033, -7.032], [5.036, 2.52, -7.032], [5.034, -0.002, -7.032], [2.518, 1.26, -6.292], [2.517, 6.291, -6.287], [2.518, 3.779, -6.284], [5.036, 1.259, -6.183], [5.035, 6.293, -6.181], [5.036, 3.778, -6.178], [3.766, 1.258, -5.345], [1.27, 3.776, -5.339], [1.27, 1.258, -5.345], [3.764, 6.295, -5.341], [1.271, 6.295, -5.341], [3.765, 3.777, -5.339], [3.762, 5.037, -4.452], [3.762, 0.002, -4.452], [1.272, 2.516, -4.452], [1.274, 5.036, -4.451], [3.763, 2.516, -4.452], [1.273, 0.001, -4.452], [2.518, 0.0, -3.561], [2.518, 2.518, -3.561], [2.518, 5.036, -3.561], [0.0, 0.0, -3.561], [0.0, 2.518, -3.561], [0.0, 5.036, -3.561], [2.518, 1.259, -2.67], [2.518, 3.777, -2.67], [2.518, 6.294, -2.67], [0.0, 1.259, -2.67], [0.0, 3.777, -2.67], [5.036, 6.294, -2.67], [3.777, 6.294, -1.78], [3.777, 1.259, -1.78], [3.777, 3.777, -1.78], [1.259, 6.294, -1.78], [1.259, 1.259, -1.78], [1.259, 3.777, -1.78], [3.777, 7.553, -0.89], [3.777, 2.518, -0.89], [3.777, 5.036, -0.89], [1.259, 7.553, -0.89], [1.259, 2.518, -0.89], [1.259, 5.036, -0.89], [0.0, 5.036, 0.0], [0.0, 0.0, 0.0], [0.0, 2.518, 0.0], [2.518, 5.036, 0.0], [2.518, 0.0, 0.0], [2.518, 2.518, 0.0], [0.0, 6.294, 0.89], [0.0, 1.259, 0.89], [0.0, 3.777, 0.89], [2.518, 6.294, 0.89], [2.518, 1.259, 0.89], [2.518, 3.777, 0.89], [1.259, 3.777, 1.78], [1.259, 6.294, 1.78], [1.259, 1.259, 1.78], [3.777, 3.777, 1.78], [3.777, 6.294, 1.78], [3.777, 1.259, 1.78], [1.259, 5.036, 2.67], [1.259, 7.553, 2.67], [1.259, 2.518, 2.67], [3.777, 5.036, 2.67], [3.777, 7.553, 2.67], [3.777, 2.518, 2.67], [2.518, 2.518, 3.561], [2.518, 5.036, 3.561], [2.518, 0.0, 3.561], [5.036, 2.518, 3.561], [5.036, 5.036, 3.561], [5.036, 0.0, 3.561], [2.526, 3.777, 4.451], [5.028, 3.777, 4.451], [5.027, 6.295, 4.45], [5.027, 1.258, 4.451], [2.526, 6.295, 4.45], [2.527, 1.259, 4.451], [1.259, 3.777, 5.292], [1.259, 1.259, 5.291], [1.259, 6.293, 5.291], [3.777, 3.777, 5.393], [3.776, 6.293, 5.393], [3.777, 1.261, 5.395], [1.258, 2.518, 6.142], [1.26, 5.036, 6.142], [1.26, 7.552, 6.14], [3.776, 7.552, 6.322], [3.773, 2.52, 6.325], [3.777, 5.035, 6.325], [2.426, 2.518, 7.136], [0.087, 2.519, 7.13], [0.089, 7.554, 7.13], [2.429, 0.001, 7.132], [0.091, 5.032, 7.133], [2.428, 5.033, 7.134], [0.452, 1.26, 7.937], [2.072, 1.258, 7.945], [0.45, 3.775, 7.943], [0.447, 6.294, 7.94], [2.07, 3.777, 7.949], [2.072, 6.294, 7.941], [2.553, 6.289, 8.934], [5.001, 6.292, 8.933], [0.043, 1.256, 8.956], [2.485, 1.254, 8.962], [0.029, 3.78, 8.955], [2.489, 3.782, 8.962], [1.265, 6.262, 11.214], [3.785, 1.639, 11.882], [3.784, 4.603, 11.851], [1.268, 0.749, 13.238], [1.267, 3.669, 13.338], [3.786, 6.346, 14.0], [3.786, 2.525, 15.403], [1.269, 4.673, 16.02], [1.269, 0.064, 16.12], [3.788, 5.43, 17.524], [3.787, 0.763, 17.65], [1.27, 2.917, 18.288], [1.271, 6.69, 19.634], [3.79, 4.535, 20.268], [3.789, 1.648, 20.398], [1.272, 3.833, 21.807], [1.271, 0.886, 21.906], [3.789, 6.294, 22.518]]}}], "run_times": ["structure search with the learned potential PET-MAD (156 atoms): 1,649 s on 16 vCPUs (AMD EPYC).", "r²SCAN relaxation in our DFT code (156 atoms): 421 s on 16 vCPUs (Intel Xeon).", "r²SCAN single point in our DFT code (156 atoms): 218 s on 16 vCPUs (AMD EPYC)."]}